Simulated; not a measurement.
{"series": "A free film of a compound in the phase monoclinic (P2₁/c) with (-111) faces, 6 layers of cations thick, at its crystal's own lattice, with 2 × (H2O taken up) on each face of the cell, doped with 1 × (1 La for the host's cation and 1 interstitial H) in the cell", "what_changes": "the compound", "about": "These values are gathered from the members' own records, and the series may have further members that aren't given here. A pair of members is compared in the methods that have both. The methods disagree on it if two put it in opposite orders, each by more than any stated margin, and it's otherwise too close to tell if one is within that margin. Signs are counted likewise. A percentage is null where the mean size is within the margin. Agreement between methods doesn't show that they're right.", "quantities": [{"quantity": "the segregation energy from the middle to the top layer, in eV for each atom of the first-named dopant", "methods_and_checks": ["Single points, in VASP unless another code is named, on r²SCAN+rVV10 structures that the learned potential PET-MAD searched, at 0 K with static nuclei. One-shot HSE06 is HSE06's energy and levels on r²SCAN+rVV10's orbitals, without self-consistency. Each member is in the lowest form that was found to keep its phase and its dopants' depth, and their sites in those needn't be alike. r²SCAN+rVV10's segregation energies, against 4 estimated from annealed surfaces (Y in ZrO2 and Al2O3, Ca in MgO and Mg in Al2O3): 143% off on average (our mark is 50%), and 3 are too large in size; 4 of 4 have the right sign. This missed our marks. Their trends across dopants, and the solution energies, are unchecked. A search with twice the effort, from another seed, found a lower form, by over 0.05 eV a cell, in 3 of 35 of the dopants' depths that keep their phase. The largest gain was 1.05 eV a cell, or 70% of their mean solution energy."], "members": [{"member": "HfO2", "r²SCAN+rVV10": -1.696, "r²SCAN": -1.746, "PBEsol": -1.544, "LDA": -1.509, "one-shot HSE06": -1.757}, {"member": "ZrO2", "r²SCAN+rVV10": -1.453, "r²SCAN": -1.511, "PBEsol": -1.43, "LDA": -1.393, "one-shot HSE06": -1.647}, {"member": "Hf0.5Zr0.5O2", "r²SCAN+rVV10": -1.47, "r²SCAN": -1.522, "PBEsol": -1.371, "LDA": -1.351, "one-shot HSE06": -1.578}], "agreement": {"margin": 0.03, "all methods": {"on_each_member's_sign": {"agree": 3, "disagree": 0}, "on_each_pair's_order": {"agree": 2, "disagree": 0, "too_close_to_tell": 1}}, "r²SCAN against r²SCAN+rVV10": {"on_each_member's_sign": {"agree": 3, "disagree": 0}, "on_each_pair's_order": {"agree": 2, "disagree": 0, "too_close_to_tell": 1}, "mean_difference": -0.0533, "mean_absolute_difference_as_percent_of_the_mean_size": 3.5, "mean_absolute_difference_in_changes_between_members_as_percent_of_their_mean_size": 3.3}, "PBEsol against r²SCAN+rVV10": {"on_each_member's_sign": {"agree": 3, "disagree": 0}, "on_each_pair's_order": {"agree": 2, "disagree": 0, "too_close_to_tell": 1}, "mean_difference": 0.0913, "mean_absolute_difference_as_percent_of_the_mean_size": 5.9, "mean_absolute_difference_in_changes_between_members_as_percent_of_their_mean_size": 53.1}, "LDA against r²SCAN+rVV10": {"on_each_member's_sign": {"agree": 3, "disagree": 0}, "on_each_pair's_order": {"agree": 2, "disagree": 0, "too_close_to_tell": 1}, "mean_difference": 0.122, "mean_absolute_difference_as_percent_of_the_mean_size": 7.9, "mean_absolute_difference_in_changes_between_members_as_percent_of_their_mean_size": 52.3}, "one-shot HSE06 against r²SCAN+rVV10": {"on_each_member's_sign": {"agree": 3, "disagree": 0}, "on_each_pair's_order": {"agree": 2, "disagree": 0, "too_close_to_tell": 1}, "mean_difference": -0.121, "mean_absolute_difference_as_percent_of_the_mean_size": 7.9, "mean_absolute_difference_in_changes_between_members_as_percent_of_their_mean_size": 54.7}}}, {"quantity": "the segregation energy from the middle to the second layer, in eV for each atom of the first-named dopant", "methods_and_checks": ["Single points, in VASP unless another code is named, on r²SCAN+rVV10 structures that the learned potential PET-MAD searched, at 0 K with static nuclei. One-shot HSE06 is HSE06's energy and levels on r²SCAN+rVV10's orbitals, without self-consistency. Each member is in the lowest form that was found to keep its phase and its dopants' depth, and their sites in those needn't be alike. r²SCAN+rVV10's segregation energies, against 4 estimated from annealed surfaces (Y in ZrO2 and Al2O3, Ca in MgO and Mg in Al2O3): 143% off on average (our mark is 50%), and 3 are too large in size; 4 of 4 have the right sign. This missed our marks. Their trends across dopants, and the solution energies, are unchecked. A search with twice the effort, from another seed, found a lower form, by over 0.05 eV a cell, in 3 of 35 of the dopants' depths that keep their phase. The largest gain was 1.05 eV a cell, or 70% of their mean solution energy."], "members": [{"member": "HfO2", "r²SCAN+rVV10": -0.011, "r²SCAN": -0.046, "PBEsol": -0.102, "LDA": -0.156, "one-shot HSE06": -0.113}, {"member": "ZrO2", "r²SCAN+rVV10": -0.055, "r²SCAN": -0.116, "PBEsol": -0.157, "LDA": -0.174, "one-shot HSE06": -0.217}, {"member": "Hf0.5Zr0.5O2", "r²SCAN+rVV10": 0.01, "r²SCAN": -0.038, "PBEsol": -0.084, "LDA": -0.132, "one-shot HSE06": -0.146}], "agreement": {"margin": 0.03, "all methods": {"on_each_member's_sign": {"agree": 1, "disagree": 0, "too_close_to_tell": 2}, "on_each_pair's_order": {"agree": 1, "disagree": 0, "too_close_to_tell": 2}}, "r²SCAN against r²SCAN+rVV10": {"on_each_member's_sign": {"agree": 1, "disagree": 0, "too_close_to_tell": 2}, "on_each_pair's_order": {"agree": 2, "disagree": 0, "too_close_to_tell": 1}, "mean_difference": -0.048, "mean_absolute_difference_as_percent_of_the_mean_size": null, "mean_absolute_difference_in_changes_between_members_as_percent_of_their_mean_size": 40.0}, "PBEsol against r²SCAN+rVV10": {"on_each_member's_sign": {"agree": 1, "disagree": 0, "too_close_to_tell": 2}, "on_each_pair's_order": {"agree": 2, "disagree": 0, "too_close_to_tell": 1}, "mean_difference": -0.0957, "mean_absolute_difference_as_percent_of_the_mean_size": null, "mean_absolute_difference_in_changes_between_members_as_percent_of_their_mean_size": 16.9}, "LDA against r²SCAN+rVV10": {"on_each_member's_sign": {"agree": 1, "disagree": 0, "too_close_to_tell": 2}, "on_each_pair's_order": {"agree": 1, "disagree": 0, "too_close_to_tell": 2}, "mean_difference": -0.135, "mean_absolute_difference_as_percent_of_the_mean_size": null, "mean_absolute_difference_in_changes_between_members_as_percent_of_their_mean_size": 40.0}, "one-shot HSE06 against r²SCAN+rVV10": {"on_each_member's_sign": {"agree": 1, "disagree": 0, "too_close_to_tell": 2}, "on_each_pair's_order": {"agree": 2, "disagree": 0, "too_close_to_tell": 1}, "mean_difference": -0.14, "mean_absolute_difference_as_percent_of_the_mean_size": null, "mean_absolute_difference_in_changes_between_members_as_percent_of_their_mean_size": 92.3}}}, {"quantity": "the segregation energy from the second to the top layer, in eV for each atom of the first-named dopant", "methods_and_checks": ["Single points, in VASP unless another code is named, on r²SCAN+rVV10 structures that the learned potential PET-MAD searched, at 0 K with static nuclei. One-shot HSE06 is HSE06's energy and levels on r²SCAN+rVV10's orbitals, without self-consistency. Each member is in the lowest form that was found to keep its phase and its dopants' depth, and their sites in those needn't be alike. r²SCAN+rVV10's segregation energies, against 4 estimated from annealed surfaces (Y in ZrO2 and Al2O3, Ca in MgO and Mg in Al2O3): 143% off on average (our mark is 50%), and 3 are too large in size; 4 of 4 have the right sign. This missed our marks. Their trends across dopants, and the solution energies, are unchecked. A search with twice the effort, from another seed, found a lower form, by over 0.05 eV a cell, in 3 of 35 of the dopants' depths that keep their phase. The largest gain was 1.05 eV a cell, or 70% of their mean solution energy."], "members": [{"member": "HfO2", "r²SCAN+rVV10": -1.686, "r²SCAN": -1.7, "PBEsol": -1.443, "LDA": -1.353, "one-shot HSE06": -1.644}, {"member": "ZrO2", "r²SCAN+rVV10": -1.398, "r²SCAN": -1.396, "PBEsol": -1.273, "LDA": -1.22, "one-shot HSE06": -1.43}, {"member": "Hf0.5Zr0.5O2", "r²SCAN+rVV10": -1.48, "r²SCAN": -1.485, "PBEsol": -1.287, "LDA": -1.22, "one-shot HSE06": -1.431}], "agreement": {"margin": 0.03, "all methods": {"on_each_member's_sign": {"agree": 3, "disagree": 0}, "on_each_pair's_order": {"agree": 2, "disagree": 0, "too_close_to_tell": 1}}, "r²SCAN against r²SCAN+rVV10": {"on_each_member's_sign": {"agree": 3, "disagree": 0}, "on_each_pair's_order": {"agree": 3, "disagree": 0}, "mean_difference": -0.00567, "mean_absolute_difference_as_percent_of_the_mean_size": 0.5, "mean_absolute_difference_in_changes_between_members_as_percent_of_their_mean_size": 5.6}, "PBEsol against r²SCAN+rVV10": {"on_each_member's_sign": {"agree": 3, "disagree": 0}, "on_each_pair's_order": {"agree": 2, "disagree": 0, "too_close_to_tell": 1}, "mean_difference": 0.187, "mean_absolute_difference_as_percent_of_the_mean_size": 12.3, "mean_absolute_difference_in_changes_between_members_as_percent_of_their_mean_size": 41.0}, "LDA against r²SCAN+rVV10": {"on_each_member's_sign": {"agree": 3, "disagree": 0}, "on_each_pair's_order": {"agree": 2, "disagree": 0, "too_close_to_tell": 1}, "mean_difference": 0.257, "mean_absolute_difference_as_percent_of_the_mean_size": 16.9, "mean_absolute_difference_in_changes_between_members_as_percent_of_their_mean_size": 53.8}, "one-shot HSE06 against r²SCAN+rVV10": {"on_each_member's_sign": {"agree": 3, "disagree": 0}, "on_each_pair's_order": {"agree": 2, "disagree": 0, "too_close_to_tell": 1}, "mean_difference": 0.0197, "mean_absolute_difference_as_percent_of_the_mean_size": 2.7, "mean_absolute_difference_in_changes_between_members_as_percent_of_their_mean_size": 28.1}}}, {"quantity": "the solution energy in the middle, against the dopants' and the host's own compounds and free H2O at 0 K, in eV for each atom of the first-named dopant", "methods_and_checks": ["Single points, in VASP unless another code is named, on r²SCAN+rVV10 structures that the learned potential PET-MAD searched, at 0 K with static nuclei. One-shot HSE06 is HSE06's energy and levels on r²SCAN+rVV10's orbitals, without self-consistency. Each member is in the lowest form that was found to keep its phase and its dopants' depth, and their sites in those needn't be alike. r²SCAN+rVV10's segregation energies, against 4 estimated from annealed surfaces (Y in ZrO2 and Al2O3, Ca in MgO and Mg in Al2O3): 143% off on average (our mark is 50%), and 3 are too large in size; 4 of 4 have the right sign. This missed our marks. Their trends across dopants, and the solution energies, are unchecked. A search with twice the effort, from another seed, found a lower form, by over 0.05 eV a cell, in 3 of 35 of the dopants' depths that keep their phase. The largest gain was 1.05 eV a cell, or 70% of their mean solution energy."], "members": [{"member": "HfO2", "r²SCAN+rVV10": 0.978, "r²SCAN": 1.088, "PBEsol": 0.901, "LDA": 0.654, "one-shot HSE06": 1.165}, {"member": "ZrO2", "r²SCAN+rVV10": 0.723, "r²SCAN": 0.849, "PBEsol": 0.687, "LDA": 0.421, "one-shot HSE06": 0.968}, {"member": "Hf0.5Zr0.5O2", "r²SCAN+rVV10": 0.775, "r²SCAN": 0.895, "PBEsol": 0.739, "LDA": 0.482, "one-shot HSE06": 1.007}], "agreement": {"margin": 0.03, "all methods": {"on_each_member's_sign": {"agree": 3, "disagree": 0}, "on_each_pair's_order": {"agree": 3, "disagree": 0}}, "r²SCAN against r²SCAN+rVV10": {"on_each_member's_sign": {"agree": 3, "disagree": 0}, "on_each_pair's_order": {"agree": 3, "disagree": 0}, "mean_difference": 0.119, "mean_absolute_difference_as_percent_of_the_mean_size": 14.4, "mean_absolute_difference_in_changes_between_members_as_percent_of_their_mean_size": 6.3}, "PBEsol against r²SCAN+rVV10": {"on_each_member's_sign": {"agree": 3, "disagree": 0}, "on_each_pair's_order": {"agree": 3, "disagree": 0}, "mean_difference": -0.0497, "mean_absolute_difference_as_percent_of_the_mean_size": 6.0, "mean_absolute_difference_in_changes_between_members_as_percent_of_their_mean_size": 16.1}, "LDA against r²SCAN+rVV10": {"on_each_member's_sign": {"agree": 3, "disagree": 0}, "on_each_pair's_order": {"agree": 3, "disagree": 0}, "mean_difference": -0.306, "mean_absolute_difference_as_percent_of_the_mean_size": 37.1, "mean_absolute_difference_in_changes_between_members_as_percent_of_their_mean_size": 12.2}, "one-shot HSE06 against r²SCAN+rVV10": {"on_each_member's_sign": {"agree": 3, "disagree": 0}, "on_each_pair's_order": {"agree": 3, "disagree": 0}, "mean_difference": 0.221, "mean_absolute_difference_as_percent_of_the_mean_size": 26.8, "mean_absolute_difference_in_changes_between_members_as_percent_of_their_mean_size": 22.7}}}, {"quantity": "the solution energy in the top layer, against the dopants' and the host's own compounds and free H2O at 0 K, in eV for each atom of the first-named dopant", "methods_and_checks": ["Single points, in VASP unless another code is named, on r²SCAN+rVV10 structures that the learned potential PET-MAD searched, at 0 K with static nuclei. One-shot HSE06 is HSE06's energy and levels on r²SCAN+rVV10's orbitals, without self-consistency. Each member is in the lowest form that was found to keep its phase and its dopants' depth, and their sites in those needn't be alike. r²SCAN+rVV10's segregation energies, against 4 estimated from annealed surfaces (Y in ZrO2 and Al2O3, Ca in MgO and Mg in Al2O3): 143% off on average (our mark is 50%), and 3 are too large in size; 4 of 4 have the right sign. This missed our marks. Their trends across dopants, and the solution energies, are unchecked. A search with twice the effort, from another seed, found a lower form, by over 0.05 eV a cell, in 3 of 35 of the dopants' depths that keep their phase. The largest gain was 1.05 eV a cell, or 70% of their mean solution energy."], "members": [{"member": "HfO2", "r²SCAN+rVV10": -0.718, "r²SCAN": -0.658, "PBEsol": -0.643, "LDA": -0.855, "one-shot HSE06": -0.592}, {"member": "ZrO2", "r²SCAN+rVV10": -0.73, "r²SCAN": -0.663, "PBEsol": -0.744, "LDA": -0.973, "one-shot HSE06": -0.679}, {"member": "Hf0.5Zr0.5O2", "r²SCAN+rVV10": -0.695, "r²SCAN": -0.627, "PBEsol": -0.632, "LDA": -0.869, "one-shot HSE06": -0.571}], "agreement": {"margin": 0.03, "all methods": {"on_each_member's_sign": {"agree": 3, "disagree": 0}, "on_each_pair's_order": {"agree": 1, "disagree": 0, "too_close_to_tell": 2}}, "r²SCAN against r²SCAN+rVV10": {"on_each_member's_sign": {"agree": 3, "disagree": 0}, "on_each_pair's_order": {"agree": 1, "disagree": 0, "too_close_to_tell": 2}, "mean_difference": 0.065, "mean_absolute_difference_as_percent_of_the_mean_size": 9.1, "mean_absolute_difference_in_changes_between_members_as_percent_of_their_mean_size": null}, "PBEsol against r²SCAN+rVV10": {"on_each_member's_sign": {"agree": 3, "disagree": 0}, "on_each_pair's_order": {"agree": 1, "disagree": 0, "too_close_to_tell": 2}, "mean_difference": 0.0413, "mean_absolute_difference_as_percent_of_the_mean_size": 7.1, "mean_absolute_difference_in_changes_between_members_as_percent_of_their_mean_size": null}, "LDA against r²SCAN+rVV10": {"on_each_member's_sign": {"agree": 3, "disagree": 0}, "on_each_pair's_order": {"agree": 1, "disagree": 0, "too_close_to_tell": 2}, "mean_difference": -0.185, "mean_absolute_difference_as_percent_of_the_mean_size": 25.9, "mean_absolute_difference_in_changes_between_members_as_percent_of_their_mean_size": null}, "one-shot HSE06 against r²SCAN+rVV10": {"on_each_member's_sign": {"agree": 3, "disagree": 0}, "on_each_pair's_order": {"agree": 1, "disagree": 0, "too_close_to_tell": 2}, "mean_difference": 0.1, "mean_absolute_difference_as_percent_of_the_mean_size": 14.0, "mean_absolute_difference_in_changes_between_members_as_percent_of_their_mean_size": null}}}, {"quantity": "the change in the top's vacuum level over the bottom's, with the dopants in the top layer, in eV", "methods_and_checks": ["Single points, in VASP unless another code is named, on r²SCAN+rVV10 structures that the learned potential PET-MAD searched, at 0 K with static nuclei. One-shot HSE06 is HSE06's energy and levels on r²SCAN+rVV10's orbitals, without self-consistency. Each member is in the lowest form that was found to keep its phase and its dopants' depth, and their sites in those needn't be alike. It hasn't been checked against measurements. A search with twice the effort, from another seed, found a lower form, by over 0.05 eV a cell, in 3 of 35 of the dopants' depths that keep their phase. The largest gain was 1.05 eV a cell, or 70% of their mean solution energy. With hydrogen on the faces, the levels depend on which of several nearly tied arrangements is lowest. In 33 of our first 94 watered films with several forms, those within 0.1 eV of each other differed by over 0.5 eV in the vacuum's step, and by up to 1.9 eV, or 30% of an ionisation energy. A doped film often has several nearly tied forms, and which is lowest can change the vacuum's step by 1 eV, or as much as its whole size."], "members": [{"member": "HfO2", "r²SCAN+rVV10": -0.2, "r²SCAN": -0.2, "PBEsol": -0.18, "LDA": -0.18}, {"member": "ZrO2", "r²SCAN+rVV10": -0.68, "r²SCAN": -0.68, "PBEsol": -0.63, "LDA": -0.61}, {"member": "Hf0.5Zr0.5O2", "r²SCAN+rVV10": -0.22, "r²SCAN": -0.22, "PBEsol": -0.2, "LDA": -0.2}], "agreement": {"margin": 0.05, "all methods": {"on_each_member's_sign": {"agree": 3, "disagree": 0}, "on_each_pair's_order": {"agree": 2, "disagree": 0, "too_close_to_tell": 1}}, "r²SCAN against r²SCAN+rVV10": {"on_each_member's_sign": {"agree": 3, "disagree": 0}, "on_each_pair's_order": {"agree": 2, "disagree": 0, "too_close_to_tell": 1}, "mean_difference": 0.0, "mean_absolute_difference_as_percent_of_the_mean_size": 0.0, "mean_absolute_difference_in_changes_between_members_as_percent_of_their_mean_size": 0.0}, "PBEsol against r²SCAN+rVV10": {"on_each_member's_sign": {"agree": 3, "disagree": 0}, "on_each_pair's_order": {"agree": 2, "disagree": 0, "too_close_to_tell": 1}, "mean_difference": 0.03, "mean_absolute_difference_as_percent_of_the_mean_size": 8.2, "mean_absolute_difference_in_changes_between_members_as_percent_of_their_mean_size": 6.3}, "LDA against r²SCAN+rVV10": {"on_each_member's_sign": {"agree": 3, "disagree": 0}, "on_each_pair's_order": {"agree": 2, "disagree": 0, "too_close_to_tell": 1}, "mean_difference": 0.0367, "mean_absolute_difference_as_percent_of_the_mean_size": 10.0, "mean_absolute_difference_in_changes_between_members_as_percent_of_their_mean_size": 10.4}}}]}